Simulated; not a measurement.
{"formula": "Tl2MgVF6", "space_group": "Fm-3m", "property": "magnetic ground state among collinear orders", "method": {"name": "r²SCAN+U (U = 1 eV on V)", "program": "dft", "known_error": "On oxides and halides with a U in our tests, it told rightly whether a magnet has a net moment or is an antiferromagnet in 158 of 184, missed measured ordered moments by 0.3 μB on average, and gave an order to 10 of 11 that really have none. Its competing phases and elements may have used any of our builds. Put on one zero, their energies agreed within 0.13 meV per atom in nine of ten, but about one magnetic run in fifty ended in another state."}, "notes": ["The moments are spins alone, and a site's is that within a sphere whose radius is about 0.4 of its atom's shortest bond.", "The values with spin–orbit coupling rest on a further run, with no atom moved and the spins started along c. All the others leave it out.", "In our tests on five chlorides and bromides, the gap in r²SCAN with a U was up to 1.5 eV too narrow. We have tested no fluoride, whose gap may be several eV too narrow.", "With spin–orbit coupling a gap in r²SCAN+U is usually too narrow, so it needn't be nearer the real one than the gap without."], "caution": "Some of these results are doubtful; see the notes after them.", "values": {"magnetic_order": "ferromagnetic", "kind_of_order_is_decided_in_this_method": false, "net_moment_μB_per_formula_unit": 3.0, "magnetisation_T": 0.25, "site_moments_μB": {"V": 2.3}, "with_spin_orbit": {"sizes_of_spin_moments_μB": {"V": 2.3}, "net_spin_moment_μB_per_formula_unit": 3.0}, "without_it_on_the_same_k_points": {"sizes_of_spin_moments_μB": {"V": 2.3}, "net_spin_moment_μB_per_formula_unit": 3.0}, "list_of_orders": [{"order": "parallel spins", "energy_meV_per_magnetic_atom": 0}, {"order": "spins opposed in half of the V–V pairs at 5.84 Å", "energy_meV_per_magnetic_atom": 0.2}, {"order": "spins opposed in 2/3 of the V–V pairs at 5.84 Å", "energy_meV_per_magnetic_atom": 0.3}, {"order": "no moments", "energy_meV_per_magnetic_atom": 3735}]}, "structure": {"cell": {"a": 8.264}, "sites": [["Tl", "8c", 0.25, 0.25, 0.25], ["Mg", "4a", 0, 0, 0], ["V", "4b", 0.5, 0.5, 0.5], ["F", "24e", 0.244, 0, 0]], "relaxed_in": "r²SCAN+U (U = 1 eV on V)", "starting_structure": "a calculated one from the Alexandria database"}, "ground_state": {"method": "r²SCAN+U", "program": "dft", "energy_above_hull_meV_per_atom": 3}, "notes_on_the_results": {"notes": ["By their coarse meshes of k-points, the list's energies can be several meV off.", "The lowest orders that were compared lie within 1 meV per magnetic atom of each other, so in this method the crystal would order only below about 10 K, if at all, unless other pairs of spins couple more strongly.", "The magnetic order is undecided, since the lowest states are too close to rank with confidence. One of them has opposed spins and no net moment, and the values are for another.", "This is the lowest state found from four collinear starts. The list's distances and energies, per V, are from rougher runs with fewer k-points, on the structure relaxed from parallel spins. With the full k-points, and relaxed only where that promised a gain, the best other state lies 0.2 meV per V higher. The gap depends on the order: in r²SCAN+U and on the same k-points, another state, with opposed spins and no net moment, has a gap that is 0.07 eV wider. In the list, the state at +3735 is a metal."]}}